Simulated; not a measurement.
{"formula": "SrAgTeBr", "space_group": "R-3m", "property": "band gap", "method": {"name": "HSE06, without phonons or spin–orbit coupling, but for the values that name the coupling", "program": "dft", "known_error": "In our tests on 80 compounds of Cu or Ag, HSE06 missed the measured gap by 0.35 eV on average, and was usually too narrow."}, "notes": ["The change that spin–orbit coupling makes to the gap is from HSE06 made self-consistent with it."], "values": {"band_gap_eV": 2.5, "gap_type": "direct", "valence_top_at": "Γ", "conduction_bottom_at": "Γ", "least_direct_gap_eV": 2.5, "band_gap_with_spin_orbit_eV": 2.27, "least_direct_gap_with_spin_orbit_eV": 2.27}, "structure": {"cell": {"a": 4.664, "c": 39.734}, "sites": [["Ag", "6c", 0, 0, 0.1899], ["Sr", "6c", 0, 0, 0.4029], ["Te", "6c", 0, 0, 0.1179], ["Br", "6c", 0, 0, 0.3]], "relaxed_in": "r²SCAN+rVV10", "starting_structure": "a calculated one from the Alexandria database"}, "ground_state": {"method": "r²SCAN+rVV10", "program": "dft", "energy_above_hull_meV_per_atom": 37, "band_gap_eV": 2.08, "band_gap_with_spin_orbit_eV": 1.88, "magnetic_order": "none"}, "run_times": {"this_property": ["HSE06 single point with band energies (8 atoms, 49 k-points, bands at 2 k-points): 10 s on 16 vCPUs (AMD EPYC).", "HSE06 single point (8 atoms, 16 k-points): 8 s on 16 vCPUs (Intel Xeon).", "HSE06+SOC single point (8 atoms, 16 k-points): 65 s on 16 vCPUs (Intel Xeon).", "Together these used 22 vCPU-minutes."]}}